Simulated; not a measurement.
{"formula": "Li3AlF6", "space_group": "Pna2_1", "property": "point defect", "of": {"defect": "Li vacancy", "site": ["Li", "4a", 0.1253, 0.6452, 0.4892]}, "method": {"name": "r²SCAN supercell at one k-point, searched from several starting structures in PBEsol, corrected for its size, and set against HSE06's band edges", "program": "VASP 6.6.1, with our DFT code for the band edges and the permittivity, and pydefect 0.10.1 for the correction", "known_error": "This sort of defect wasn't checked systematically, but donors' levels deeper than 0.1 eV were 0.4 eV from measured ones on average, and anion vacancies' 0.6 eV, and localised holes were up to 0.8 eV too deep; formation energies were 0.5 eV off for Schottky and Frenkel pairs, nearly all in halides, and a like calculation of neutral oxygen vacancies was 0.8 eV off."}, "notes": ["The remaining notes are on the crystal's structure and ground state.", "The gap of a halide in r²SCAN is typically 25 to 35% too narrow, by our tests."], "caution": "Some of these results are doubtful; see the notes after them.", "structure": {"cell": {"a": 9.433, "b": 8.188, "c": 4.853}, "sites": [["Li", "4a", 0.1041, 0.0474, 0], ["Li", "4a", 0.1253, 0.6452, 0.4892], ["Li", "4a", 0.1464, 0.4517, 0.994], ["Al", "4a", 0.1285, 0.2597, 0.496], ["F", "4a", 0.0127, 0.4101, 0.6645], ["F", "4a", 0.0241, 0.257, 0.1847], ["F", "4a", 0.0279, 0.0971, 0.6445], ["F", "4a", 0.2255, 0.4334, 0.356], ["F", "4a", 0.237, 0.2659, 0.8009], ["F", "4a", 0.2458, 0.1173, 0.3221]], "relaxed_in": "r²SCAN", "starting_structure": "a calculated one from the Materials Project"}, "values": {"host_band_gap_eV": 10.7, "stable_charges": [0, -1], "further_charges_may_be_stable": true, "transition_levels": [{"charges": "0/-1", "above_valence_band_eV": 3.01, "below_conduction_band_eV": 7.69, "kind": "hole localised at the defect"}], "formation_energy_with_fermi_level_at_valence_band_top_eV": {"0": 0.71, "-1": 3.72}, "formation_energy_with_fermi_level_in_mid_gap_eV": -1.63, "growth_for_these_energies": {"favours_the_defect": "most", "chemical_potentials_from_elements_at_0_K_eV": {"Li": -5.33}, "in_equilibrium_with": ["F₂ gas at 1000 K and 1 bar", "solid AlF₃ from the Materials Project"]}, "opposite_growth": {"chemical_potentials_from_elements_at_0_K_eV": {"Li": -1.1}, "in_equilibrium_with": ["elemental Al", "solid LiF from the Materials Project"], "adds_to_formation_energy_eV": 4.22}, "unpaired_electrons": {"0": 1, "-1": 0}, "capture_of_a_carrier": {"charge_before": 0, "captures": "electron", "zero_phonon_line_eV": 7.69, "relaxation_energy_eV": 2.56, "mean_phonon_energy_meV": 54, "huang_rhys_factor": 47.3, "classical_barrier_to_nonradiative_capture_eV": 2.56, "emission_peak_if_radiative_eV": 5.13, "emission_width_at_300_K_eV": 0.99}}, "ground_state": {"method": "r²SCAN", "program": "our DFT code", "energy_above_hull_meV_per_atom": 0, "magnetic_order": "none"}, "notes_on_the_results": {"notes": ["Charges from +3 to −1 were calculated, in a supercell of 80 atoms whose images lie 9.5 Å apart. There, at one mean-value k-point, away from Γ, VASP relaxed 15 defect structures with PBEsol, and then, with r²SCAN, the best at each charge that the defect held. A relaxation stops, often at its first step in the second functional, once it is predicted to gain under 4 meV more in the first or 8 meV in the second, and that gain is counted. One that runs out of steps may have up to 50 meV left. The size correction (after Kumagai and Oba) uses a static permittivity of 6.8 to 7.7 by axis. Of three sites it is on the one that is lowest at a charge of −1, by 0.01 and 0.32 eV in PBEsol. Its other charges were started only there, and on another site its levels may differ.", "Aligned by the mean electrostatic potential, HSE06's valence-band top lies 1.13 eV below r²SCAN's, and its conduction-band bottom 0.28 eV above r²SCAN's, whose gap is 9.29 eV with the supercell's settings. Unless it is said below, a deep level stays put while those edges move, so its depth changes by that edge's shift.", "At the level (0/−1) the hole is localised on a single F (one with 1 Al and 2 Li neighbours). Its energy is taken from the orbital that it empties, in the distorted cell with that orbital filled, since r²SCAN would spread it out, and moves with the valence-band top from r²SCAN to HSE06. It isn't known whether the defect can turn positive, since no starting structure put a second hole into the first one's distortion.", "At a charge of −1, its 5 nearest F (at first 1.87 to 2.09 Å away) move about 0.1 Å outwards. At a charge of 0 the defect has the localised hole. 93% of its orbital is on one F. The F's bond to Al, of 1.76 Å, lengthens by 0.35 Å, and its 2 bonds to Li, of 1.90 to 2.16 Å, lengthen by between 0.39 and 0.57 Å. The F moves 0.48 Å relative to those neighbours.", "At a charge of 0 the defect can capture an electron from the conduction-band bottom, which frees 7.69 eV. The atoms then move, by 2.9 amu^½ Å in mass-weighted distance, and give 2.56 eV to phonons, so the emission peaks at 5.13 eV. Of that relaxation, 0.80 eV is the correction for the cell's size, mostly for the ions' polarisation beyond it. The motion and its forces are only those within the cell. By the forces that set off that motion, the phonons' mean energy is 54 meV, and so the Huang–Rhys factor is 47. That makes the band 0.88 eV wide at half its height in the cold, and 0.99 eV at 300 K. The two states' parabolas cross 2.6 eV up, which is the classical barrier to capture without light. Any error in HSE06's gap passes into these energies. Stiff modes rule the phonons' mean energy, so the Huang–Rhys factor is a lower bound. The electron is taken from its band's edge, though by this method it first traps itself in this crystal, by 0.70 eV, which would lower the zero-phonon line by as much. In our tests in GaN, this method's emission peaks were 0.15 to 0.9 eV too low.", "By this method a hole also traps itself in the perfect crystal, by 2.03 eV, so no more than the rest of its depth binds it to the defect.", "With the Fermi level at the valence-band top, the formation energy is 1.99 eV at a charge of +1. By these runs that charge is never stable, and in a larger cell the defect may not keep it.", "F₂ is taken as no richer than at 1000 K and 1 bar, and all else is at 0 K. With the Fermi level less than 6.98 eV below the conduction-band bottom its energy is below zero, so it would form until it had pushed the Fermi level back.", "HSE06 often makes so wide a gap too narrow, by a few tenths of an eV or, in the widest, by over 2 eV, so levels may lie further from one edge or both than is given, and one just inside the true gap may be missed. The edges' error also passes into the formation energies of charged states, and of those with a shallow or localised carrier.", "Another form of this crystal is 2 meV per atom lower, so this one may be unstable to a distortion that this supercell can't hold."]}, "run_times": {"this_property": ["Our DFT code, r²SCAN single point (40 atoms, 45 k-points): 24 s on 4 vCPUs (Intel Xeon).", "Our DFT code, HSE06 single point (40 atoms, 16 k-points): 1.8 min on 16 vCPUs (AMD EPYC).", "Our DFT code, r²SCAN single point with band energies (40 atoms, 54 k-points, bands at 4 k-points): 10 s on 16 vCPUs (AMD EPYC).", "Our DFT code, r²SCAN DFPT Γ-point phonons, permittivity and Born charges with their ground state (40 atoms, 45 k-points, further k-points of its own for the field's response): 2.6 min on 16 vCPUs (AMD EPYC).", "pydefect, finite-size charge corrections, 23 runs: 2 to 4 s each on 4 vCPUs, summing to 49 s.", "Its runs, timed or not, include those on the perfect crystal, and any on an element, but not those behind its hull of competing phases."]}}